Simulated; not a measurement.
{"formula": "V12Ga3Si", "space_group": "Pmmm", "property": "electric field gradients and quadrupole couplings", "method": {"name": "r²SCAN", "program": "dft", "known_error": "In our tests on 74 crystals, none a known magnet or with a U, 83 quadrupole couplings lay typically 10% from the measured ones, but small ones can be far off, and in four salts with nearly degenerate d orbitals Fe's Mössbauer splittings were mostly 1.6 to 3 times too large."}, "notes": ["The gradients are for atoms at rest. Vzz is the tensor's principal value of largest size. A coupling is the size of eQVzz/h, for the isotope's tabulated quadrupole moment Q (Stone, IAEA, INDC(NDS)-0833, 2021). A site's number counts its element's sites in the structure's order.", "The gradients are those of the magnetic state, whose order, uneven filling of the orbitals or slight distortion can give a site a gradient or an asymmetry that the structure's symmetry forbids. Where it makes a site's atoms differ, the largest is given. An NQR line leaves out the hyperfine field of that order, which would split it.", "The remaining notes are on the crystal's structure and ground state.", "r²SCAN can give a metal moments that are too large, or that the real one lacks, and can choose the wrong order."], "caution": "Some of these results are doubtful; see the notes after them.", "values": {"sites": {"V1": {"Vzz_1e21_V_per_m2": 2.31, "asymmetry": 0.45, "isotope": "51V", "quadrupole_coupling_size_MHz": 2.91, "highest_NQR_line_MHz": 0.61}, "V2": {"Vzz_1e21_V_per_m2": 2.17, "asymmetry": 0.31, "isotope": "51V", "quadrupole_coupling_size_MHz": 2.72, "highest_NQR_line_MHz": 0.578}, "V3": {"Vzz_1e21_V_per_m2": 1.71, "asymmetry": 0.41, "isotope": "51V", "quadrupole_coupling_size_MHz": 2.15, "highest_NQR_line_MHz": 0.452}, "V4": {"Vzz_1e21_V_per_m2": 2.18, "asymmetry": 0.23, "isotope": "51V", "quadrupole_coupling_size_MHz": 2.74, "highest_NQR_line_MHz": 0.583}, "V5": {"Vzz_1e21_V_per_m2": 1.82, "asymmetry": 0.19, "isotope": "51V", "quadrupole_coupling_size_MHz": 2.29, "highest_NQR_line_MHz": 0.49}, "Ga1": {"Vzz_1e21_V_per_m2": 1.35, "asymmetry": 0.31, "Vzz_axis": "along c", "isotope": "69Ga", "quadrupole_coupling_size_MHz": 5.59, "highest_NQR_line_MHz": 2.84}, "Ga2": {"Vzz_1e21_V_per_m2": -0.42, "asymmetry": 0.53, "Vzz_axis": "at 33° to its shortest bond (to V)", "isotope": "69Ga", "quadrupole_coupling_size_MHz": 1.75, "highest_NQR_line_MHz": 0.913}, "Si": {"Vzz_1e21_V_per_m2": -0.8, "asymmetry": 0.73}}}, "structure": {"cell": {"a": 4.762, "b": 4.752, "c": 9.503}, "sites": [["V", "2i", 0.2496, 0, 0], ["V", "2j", 0.2583, 0, 0.5], ["V", "2r", 0, 0.5, 0.125], ["V", "2r", 0, 0.5, 0.3762], ["V", "4v", 0.5, 0.2519, 0.257], ["Ga", "1f", 0.5, 0.5, 0], ["Ga", "2q", 0, 0, 0.2516], ["Si", "1h", 0.5, 0.5, 0.5]], "relaxed_in": "r²SCAN", "starting_structure": "a calculated one from the Alexandria database"}, "ground_state": {"method": "r²SCAN", "program": "dft", "energy_above_hull_meV_per_atom": 31, "magnetic_order": "antiferromagnetic"}, "notes_on_the_results": {"notes": ["By Löwdin's projections, Ga1's p orbital along the axis of Vzz holds 0.98 electrons, and the two across it 0.99 each on average; Ga2's p orbital along the axis of Vzz holds 0.99 electrons, and the two across it 0.98 each on average. These counts move charge from anions to cations, so they compare only between sites with like neighbours, and to about 0.03 electron. In our tests an imbalance of under 0.2 electron followed the gradient poorly.", "At V1, V2, V3, V4, V5 and Si, a coarser mesh of k-points may change the gradient by up to a quarter, or by 0.04 × 10²¹ V/m² where it is small.", "The remaining notes are on the crystal's structure and ground state.", "In its magnetic order, a distortion shifts atoms by up to 0.01 Å, which is averaged out in the structure that is given."]}, "run_times": {"this_property": ["r²SCAN single point with electric field gradients, 2 runs (32 atoms, spin-polarised): 4.5 min (108 k-points) and 6.2 min (224 k-points) on 16 vCPUs (AMD EPYC).", "r²SCAN single point (32 atoms, 256 k-points, spin-polarised): 9.8 min on 16 vCPUs (AMD EPYC).", "Together these used 5.5 vCPU-hours."]}}